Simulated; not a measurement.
{"formula": "LaO(NO3)", "space_group": "Pcca", "property": "Seebeck coefficient against doping and temperature", "of": {"carriers": "holes"}, "method": {"name": "Boltzmann equation at a constant relaxation time, on HSE06's bands with spin–orbit coupling", "program": "Our DFT code and BoltzTraP2 26.3.1", "known_error": "In our only tests with gaps over 1 eV in r²SCAN, on three oxides and TiCoSb, whose gaps reach 2.2 eV, it fell short of all 14 measured coefficients, typically by a third. Our tests had bands that were fitted to HSE06's levels at fewer k-points. Our checks add no k-points between the lines that a note describes, so a value can occasionally be off by several times what they show, above all where many bands cross near an edge, as in a supercell."}, "notes": ["Each mass is that of one parabolic band with as many holes and the same conductivity or Seebeck coefficient.", "The values without an axis are for grains of all orientations side by side.", "While one sign of carrier conducts, the coefficient depends on how the relaxation time changes with energy, and not on its length. The second set of values has scattering in proportion to the density of states, which in doped crystals missed measurements by more, nearly always falling short, and sometimes had the wrong sign.", "Doping only moves the Fermi level in the static crystal's bands, which is crude at 10²¹ per cm³. Phonon drag and polarons are left out, and whether the crystal can be so doped or so heated isn't calculated.", "The remaining notes are on the crystal's structure and ground state.", "Only estimates put some other structures of this formula higher, so one may still be lower. They rest partly on a stored DFT result in VASP's r²SCAN+rVV10, shifted by a fit to the scale of our DFT code's r²SCAN+rVV10, and partly on a structure that a learned potential relaxed, and DFT didn't.", "The gap in r²SCAN+rVV10 is typically 20 to 30% too narrow, by our tests."], "caution": "Some of these results are doubtful; see the notes after them.", "structure": {"cell": {"a": 5.818, "b": 9.024, "c": 5.817}, "sites": [["La", "4c", 0, 0.1353, 0.25], ["N", "4c", 0, 0.6287, 0.25], ["O", "4c", 0, 0.4954, 0.25], ["O", "4d", 0.25, 0, 0.0107], ["O", "8f", 0.1303, 0.2965, 0.8835]], "relaxed_in": "r²SCAN+rVV10", "starting_structure": "a guess, made by putting other elements into another crystal's structure, and relaxing or resizing it with learned potentials"}, "values": {"net_doping_per_cm3": [1e+18, 1e+19, 1e+20, 1e+21], "seebeck_coefficient_microvolt_per_K": {"300 K": [783, 585, 386, 188], "600 K": [826, 628, 429, 229], "900 K": [848, 649, 451, 251]}, "seebeck_coefficient_with_scattering_by_density_of_states_microvolt_per_K": {"300 K": [776, 578, 380, 186], "600 K": [839, 640, 442, 244], "900 K": [864, 665, 467, 267]}, "seebeck_coefficient_by_axis_microvolt_per_K": {"a": {"300 K": [779, 581, 382, 183], "600 K": [823, 624, 426, 226], "900 K": [845, 647, 448, 248]}, "b": {"300 K": [747, 548, 350, 147], "600 K": [778, 580, 381, 177], "900 K": [806, 607, 409, 208]}, "c": {"300 K": [797, 599, 400, 202], "600 K": [838, 639, 441, 240], "900 K": [855, 657, 458, 257]}}, "conductivity_over_relaxation_time_1e18_per_ohm_m_s": {"300 K": [0.0066, 0.066, 0.65, 6.3], "600 K": [0.0053, 0.053, 0.53, 5.1], "900 K": [0.0045, 0.045, 0.45, 4.3]}, "conductivity_over_relaxation_time_by_axis_1e18_per_ohm_m_s": {"a": {"300 K": [0.01, 0.1, 1.0, 9.8], "600 K": [0.0081, 0.081, 0.8, 7.7], "900 K": [0.0067, 0.067, 0.67, 6.5]}, "b": {"300 K": [0.0017, 0.017, 0.17, 1.4], "600 K": [0.00096, 0.0096, 0.095, 0.84], "900 K": [0.00065, 0.0065, 0.064, 0.58]}, "c": {"300 K": [0.0077, 0.077, 0.77, 7.6], "600 K": [0.0069, 0.069, 0.69, 6.7], "900 K": [0.0061, 0.061, 0.61, 5.9]}}, "fermi_level_below_the_valence_band_top_eV": {"300 K": [-0.18, -0.12, -0.06, 0.01], "600 K": [-0.41, -0.29, -0.17, -0.04], "900 K": [-0.64, -0.46, -0.28, -0.1]}, "conductivity_mass_in_electron_masses": {"300 K": [4.3, 4.3, 4.3, 4.5], "600 K": [5.3, 5.3, 5.3, 5.5], "900 K": [6.3, 6.3, 6.3, 6.5]}, "seebeck_mass_in_electron_masses": {"300 K": [9.4, 9.4, 9.4, 8.6], "600 K": [6.6, 6.6, 6.5, 6.2], "900 K": [5.2, 5.2, 5.2, 4.9]}, "highest_power_factor_over_relaxation_time_1e10_W_per_m_K2_s": {"300 K": 22, "600 K": 27, "900 K": 27}, "doping_at_that_power_factor_per_cm3": {"300 K": 1e+21, "600 K": 1e+21, "900 K": 1e+21}, "seebeck_coefficient_at_that_power_factor_microvolt_per_K": {"300 K": 188, "600 K": 229, "900 K": 251}, "gap_of_these_bands_eV": 4.61}, "ground_state": {"method": "r²SCAN+rVV10", "program": "our DFT code", "energy_above_hull_meV_per_atom": 0, "magnetic_order": "none"}, "notes_on_the_results": {"notes": ["HSE06's levels were calculated at every k-point. A rough fit to them, from r²SCAN's bands, served only to choose the first of those k-points.", "The bands have a gap of 4.61 eV, against a gap of 3.34 eV in r²SCAN with spin–orbit coupling. HSE06 places f bands only roughly, so these results would be unreliable if the narrow f bands of La lay near a band edge, which this calculation doesn't tell.", "Within 0.3 eV of their top, the valence bands have maxima at the zone-boundary point k = (0, 0.5, 0.5) (one valley, shared by 2 bands), at the zone-boundary point k = (0.5, 0, 0) (one valley, shared by 2 bands), at the zone-boundary point k = (0, 0.5, 0) (one valley, 0.19 eV lower) and at a point near k = (0.18, 0.5, 0) (2 valleys, 0.29 eV lower). Here k is in the reciprocal axes of the conventional cell. Valleys with a barrier of under 15 meV between them count as one. Where two bands cross, the interpolation can make the crossing look like a valley.", "The sums count the calculated bands' states within 1.2 eV of the band edges, with BoltzTraP2's limit on the Fermi function's argument (fd._FD_XMAX) set to 60. For the second set, our script finds the mean squared velocity at each energy in bins of 0.005 meV, on up to eight randomly shifted k-meshes.", "BoltzTraP2 interpolated the bands from 315 k-points that symmetry leaves distinct, and misses further points near the edges by about 1 meV. The crystal's lattice planes lie up to 9.0 Å apart, so each k-point near a band edge was put on a line of 12 across the zone, at right angles to those planes. As a check, the sums were repeated with lines of half as many, and with a Fourier series that is smoother from one line to the next, each time with other random shifts. That changes the given tables of Seebeck coefficients and conductivities by 1% or less, with a coefficient's size taken as at least 86 μV/K and at most 500.", "The highest power factor is sought among the dopings of 10¹⁷ to 10²¹ per cm³ that give the coefficient the carriers' own sign, and leave the Fermi level within 0.5 eV of the gap. At 300, 600 and 900 K it is still rising at one of those limits."]}, "run_times": {"this_property": ["Our DFT code, r²SCAN single point (24 atoms, 36 k-points): 9 s on 4 vCPUs (AMD EPYC).", "Our DFT code, r²SCAN single point (24 atoms, 150 k-points): 9 s on 16 vCPUs (AMD EPYC).", "Our DFT code, r²SCAN single point with band energies (24 atoms, 36 k-points, bands at 74 k-points): 11 s on 16 vCPUs (AMD EPYC).", "Our DFT code, r²SCAN single point with band energies (24 atoms, 36 k-points, bands at 18 k-points): 17 s on 4 vCPUs (AMD EPYC).", "Our DFT code, r²SCAN+SOC single point with band energies, 4 runs (24 atoms, 36 k-points): from 14 s (bands at 8 k-points) to 47 s (bands at 71 k-points) on 16 vCPUs, summing to 2.2 min.", "Gaussian-process model of a hybrid's correction to the bands, 4 runs: 1 to 2 s each on 4 vCPUs (Intel Xeon), summing to 6 s.", "Our DFT code, HSE06+SOC single point with band energies, 4 runs (24 atoms, 18 k-points, light settings): from 59 s (bands at 12 k-points) to 81 s (bands at 9 k-points) on 32 vCPUs (AMD EPYC), summing to 4.6 min.", "Our DFT code, HSE06+SOC single point with band energies, 7 runs (24 atoms, 18 k-points, light settings): from 2.4 min (bands at 9 k-points) to 17 min (bands at 55 k-points) on 32 vCPUs (Intel Xeon), summing to 64 min.", "BoltzTraP2, band interpolation and Boltzmann transport, 3 runs (24 atoms, 16 bands): from 31 s (315 irreducible k-points) to 40 s (166 irreducible k-points) on 4 vCPUs (Intel Xeon), summing to 1.8 min.", "BoltzTraP2, band interpolation and search for valleys (24 atoms, 16 bands, 118 irreducible k-points): 3 s on 4 vCPUs (Intel Xeon).", "Together these used 37 vCPU-hours."]}}